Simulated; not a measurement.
{"formula": "FeCoP2", "space_group": "Pmc2_1", "property": "plasma frequency and Fermi velocity", "method": {"name": "r²SCAN", "program": "The DFT code and BoltzTraP2 26.3.1", "known_error": "In our tests on 28 metals, its plasma frequencies missed the measured ones by 13% in the median and were mostly too high, most of all in the magnets Fe and FeSn, at 1.7 and 2.6 times the measured."}, "notes": ["BoltzTraP2 interpolated the bands from 605 irreducible k-points. The sums over the Fermi surface are at 300 K, without spin–orbit coupling. The plasma frequency is Drude's, unscreened. All electrons are taken to have one mean free path λ, which isn't calculated. Correlations that make electrons heavier are left out.", "These are the figures of the magnetic order that is given, and can change much with that order.", "The remaining notes are on the crystal's structure and ground state.", "r²SCAN puts the magnetic metals Cr, Fe and Co too low in energy beside many of their compounds, so one that has been made can seem unstable, most of all where that element is among its competing phases.", "r²SCAN can give a metal moments that are too large, or that the real one lacks, and can choose the wrong order."], "caution": "The crystal's structure or ground state is in some doubt; see the notes after the results.", "values": {"plasma_frequency_eV": 2.78, "rms_fermi_velocity_1e5_m_per_s": 4.66, "resistivity_times_mean_free_path_1e-16_ohm_m2": 30.7, "lowest_plasma_frequency_eV": 2.45, "highest_plasma_frequency_eV": 3.24, "resistivity_times_mean_free_path_along_best_axis_1e-16_ohm_m2": 20.3, "resistivity_times_mean_free_path_along_worst_axis_1e-16_ohm_m2": 44.7, "spin_polarisation_of_current_percent": 30}, "structure": {"cell": {"a": 3.208, "b": 5.579, "c": 5.011}, "sites": [["Fe", "2a", 0, 0.0515, 0], ["Co", "2b", 0.5, 0.4535, -0.0031], ["P", "2a", 0, 0.3249, 0.3113], ["P", "2b", 0.5, 0.1701, 0.6923]], "relaxed_in": "r²SCAN", "starting_structure": "a calculated one from the Open Quantum Materials Database"}, "ground_state": {"method": "r²SCAN", "program": "dft", "energy_above_hull_meV_per_atom": 4, "magnetic_order": "ferromagnetic", "kind_of_order_is_decided_in_this_method": false}, "notes_on_the_results": {"notes": ["The plasma frequency is 3.24 eV along a, 2.58 along b and 2.45 along c, with a root mean square of 2.78.", "The resistivity times λ is 20.3 × 10⁻¹⁶ Ω m² along a, 38.6 along b and 44.7 along c, with a harmonic mean of 30.7.", "The mean plasma frequency is 2.24 eV for the majority spin and 1.64 eV for the minority spin, which add in squares. In these sums the two spins have 0.09 and 0.06 states per eV and atom, with root-mean-square velocities of 4.78 and 4.45 × 10⁵ m/s. With one relaxation time, the current's spin polarisation is 30%, in favour of the majority spin.", "The remaining notes are on the crystal's structure and ground state.", "The magnetic order is undecided, since the lowest states are too close to rank with confidence.", "In its magnetic order, a distortion strains the crystal by up to 0.3% and shifts atoms by up to 0.03 Å, which is averaged out in the structure that is given."]}, "run_times": {"this_property": ["r²SCAN single point with band energies, 3 runs (8 atoms, 924 k-points, spin-polarised): from 23 s (bands at 234 k-points) to 29 s (bands at 320 k-points) on 16 vCPUs (AMD EPYC), summing to 79 s.", "BoltzTraP2, band interpolation and Boltzmann transport, 2 runs (8 atoms, 6 bands): 5 s (605 irreducible k-points) and 6 s (234 irreducible k-points) on 4 vCPUs (AMD EPYC).", "Together these used 22 vCPU-minutes."]}}